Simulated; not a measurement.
{"material": "amorphous Zr₁O₁.₇₁N₀.₁₉ on 3C-SiC", "family": "amorphous insulators on silicon, germanium and other cubic channels", "design": {"channel": "3C-SiC", "host": "Zr", "guest": null, "share": 0.2, "nitrogen": 0.1}, "what": "one periodic stack of amorphous Zr₁O₁.₇₁N₀.₁₉ and 3C-SiC(001), with two interfaces", "formula": "Zr28C60N8O64Si70", "method": "A stack is periodic, with two abrupt interfaces on 3C-SiC(001), and has no native oxide, interlayer, hydrogen or fixed charge. Both of the channel's faces end in Si. The insulator has just enough extra anions to take the electrons of the faces' cut bonds. The insulator was melted and quenched between the faces by the learned potential PET-MAD, with every mass set to 25 u, under restraints that keep the channel whole, its back bonds free of anions, the anions apart and the film unpolarised. Then r²SCAN relaxed it for up to about eight steps at one k-point, with the channel's inner planes held, and lined up the two sides by the potentials at their atoms. The insulator's edges are medians over 6 cells of the glass alone, which PET-MAD quenched and r²SCAN relaxed. They are from PBE0 with 1/ε∞ of exact exchange, in one snapshot of PET-MAD's zero-point and 300 K vibrations. The channel's edges are HSE06's at r²SCAN's lattice, with the valence edge raised as spin–orbit coupling raises r²SCAN's. The code is our DFT code, but for the channel's lattice and spin–orbit shift and the glass's ε∞, which are VASP's.", "check_against_measurements": {"summary": "This method failed its check, against internal photoemission from one group on 12 channels and photoemission from seven groups on silicon. Between channels, a change in the insulator's conduction edge over the channel's valence edge was 0.68 eV off (root mean square), where 0.5 was allowed and predicting no change gives 0.70. A change of insulator was 0.69 eV off for electrons, against 0.64, and 0.87 for holes, against 0.92. Without silica, both were about twice as far off as predicting no change. Against internal photoemission, the conduction edges of insulators other than silica lay 0.5 eV too low on silicon, on average, and 0.5 eV too high on germanium. Barriers for holes were 0.7 eV too high on average, and Al₂O₃'s and HfO₂'s on silicon 0.9 to 2.3 eV too high. Nine of the alloy channels weren't compared, SiGe among them. The channel's gap, which the barrier for electrons subtracts, is unchecked, as are the density, the permittivity and the bonds.", "properties": {}}, "caveats": ["The potential feels no long-range field, and it sets where the ions near the interface end up, and so the interface's dipole. Melting eight pairs again in r²SCAN moved their mean barriers by up to 0.7 eV, and the standard errors leave that out.", "A stack has a gap if r²SCAN gives it over 0.3 eV at its one k-point. The others are averaged in, and the mean is unsound if they are the majority.", "By our own rule, a cell is partly crystallised if its cations' strongest Bragg peak is over half a perfect crystal's. Glassy ones have 0.15 to 0.4 of it, and some lie between.", "The hybrid's gaps of these glasses can miss those of real films by about 2 eV either way. Silica's is 9.9 eV against a measured 8.9 (Afanas'ev and Stesmans, 2000)."], "this_stack": {"electron_barrier_ev": 1.005, "hole_barrier_ev": 1.512, "r2scan_gap_at_one_k_point_ev": 2.525}, "mean_of_all_stacks": {"electron_barrier_ev": 1.655, "hole_barrier_ev": 0.86, "percent_with_a_gap": 100.0}, "partly_crystallised": false, "strongest_bragg_peak_of_the_cations": 0.391, "mean_atom_of_the_channel_faces": {"bonds_to_insulator_anions": 2.0, "bonds_to_insulator_cations": 0.0, "bonds_along_the_face": 0.0, "share_with_under_four_bonds": 0.0}, "largest_force_left_ev_angstrom": 0.086, "quench_ps": 13.8, "structure_from_learned_potential": {"lattice_angstrom": [[8.708, 4.354, 0.0], [-4.354, 8.708, 0.0], [0.0, 0.0, 29.149]], "sites_fractional": [["Si", 0.9709, 0.9909, 0.4481], ["Si", 0.2644, 0.083, 0.458], ["Si", 0.1747, 0.3918, 0.452], ["Si", 0.5318, 0.5196, 0.4507], ["Si", 0.3994, 0.7975, 0.4463], ["Si", 0.691, 0.8999, 0.4474], ["Si", 0.6198, 0.2134, 0.4461], ["Si", 0.8959, 0.2982, 0.442], ["Si", 0.8164, 0.6048, 0.4431], ["Si", 0.0999, 0.6973, 0.4448], ["C", 0.2463, 0.2441, 0.4176], ["C", 0.341, 0.9521, 0.4146], ["C", 0.4547, 0.651, 0.4103], ["C", 0.5528, 0.3596, 0.4121], ["C", 0.6455, 0.0531, 0.4108], ["C", 0.7508, 0.7538, 0.4094], ["C", 0.8549, 0.4515, 0.407], ["C", 0.9442, 0.1439, 0.4089], ["C", 0.044, 0.8479, 0.4105], ["C", 0.1524, 0.5438, 0.4114], ["Si", 0.0989, 0.1966, 0.3743], ["Si", 0.1962, 0.9007, 0.374], ["Si", 0.3034, 0.5971, 0.3739], ["Si", 0.399, 0.3003, 0.3767], ["Si", 0.4944, 0.0025, 0.3748], ["Si", 0.6015, 0.7014, 0.3724], ["Si", 0.7005, 0.4027, 0.3722], ["Si", 0.7957, 0.098, 0.3721], ["Si", 0.8985, 0.8002, 0.3721], ["Si", 0.0037, 0.4996, 0.3717], ["C", 0.15, 0.05, 0.3361], ["C", 0.45, 0.15, 0.3361], ["C", 0.35, 0.45, 0.3361], ["C", 0.65, 0.55, 0.3361], ["C", 0.55, 0.85, 0.3361], ["C", 0.85, 0.95, 0.3361], ["C", 0.75, 0.25, 0.3361], ["C", 0.05, 0.35, 0.3361], ["C", 0.95, 0.65, 0.3361], ["C", 0.25, 0.75, 0.3361], ["Si", 0.0, 0.0, 0.2987], ["Si", 0.3, 0.1, 0.2987], ["Si", 0.2, 0.4, 0.2987], ["Si", 0.5, 0.5, 0.2987], ["Si", 0.4, 0.8, 0.2987], ["Si", 0.7, 0.9, 0.2987], ["Si", 0.6, 0.2, 0.2987], ["Si", 0.9, 0.3, 0.2987], ["Si", 0.8, 0.6, 0.2987], ["Si", 0.1, 0.7, 0.2987], ["C", 0.25, 0.25, 0.2614], ["C", 0.35, 0.95, 0.2614], ["C", 0.45, 0.65, 0.2614], ["C", 0.55, 0.35, 0.2614], ["C", 0.65, 0.05, 0.2614], ["C", 0.75, 0.75, 0.2614], ["C", 0.85, 0.45, 0.2614], ["C", 0.95, 0.15, 0.2614], ["C", 0.05, 0.85, 0.2614], ["C", 0.15, 0.55, 0.2614], ["Si", 0.1, 0.2, 0.2241], ["Si", 0.2, 0.9, 0.2241], ["Si", 0.3, 0.6, 0.2241], ["Si", 0.4, 0.3, 0.2241], ["Si", 0.5, 1.0, 0.2241], ["Si", 0.6, 0.7, 0.2241], ["Si", 0.7, 0.4, 0.2241], ["Si", 0.8, 0.1, 0.2241], ["Si", 0.9, 0.8, 0.2241], ["Si", 1.0, 0.5, 0.2241], ["C", 0.15, 0.05, 0.1867], ["C", 0.45, 0.15, 0.1867], ["C", 0.35, 0.45, 0.1867], ["C", 0.65, 0.55, 0.1867], ["C", 0.55, 0.85, 0.1867], ["C", 0.85, 0.95, 0.1867], ["C", 0.75, 0.25, 0.1867], ["C", 0.05, 0.35, 0.1867], ["C", 0.95, 0.65, 0.1867], ["C", 0.25, 0.75, 0.1867], ["Si", 0.0, 0.0, 0.1494], ["Si", 0.3, 0.1, 0.1494], ["Si", 0.2, 0.4, 0.1494], ["Si", 0.5, 0.5, 0.1494], ["Si", 0.4, 0.8, 0.1494], ["Si", 0.7, 0.9, 0.1494], ["Si", 0.6, 0.2, 0.1494], ["Si", 0.9, 0.3, 0.1494], ["Si", 0.8, 0.6, 0.1494], ["Si", 0.1, 0.7, 0.1494], ["C", 0.25, 0.25, 0.112], ["C", 0.35, 0.95, 0.112], ["C", 0.45, 0.65, 0.112], ["C", 0.55, 0.35, 0.112], ["C", 0.65, 0.05, 0.112], ["C", 0.75, 0.75, 0.112], ["C", 0.85, 0.45, 0.112], ["C", 0.95, 0.15, 0.112], ["C", 0.05, 0.85, 0.112], ["C", 0.15, 0.55, 0.112], ["Si", 0.1039, 0.2041, 0.0723], ["Si", 0.2008, 0.903, 0.0752], ["Si", 0.2995, 0.5982, 0.0755], ["Si", 0.3964, 0.2969, 0.0725], ["Si", 0.5004, 0.9976, 0.0745], ["Si", 0.6016, 0.6961, 0.075], ["Si", 0.6996, 0.3989, 0.0742], ["Si", 0.7993, 0.1024, 0.0743], ["Si", 0.8981, 0.804, 0.0751], ["Si", 0.9994, 0.5036, 0.0747], ["C", 0.1559, 0.0517, 0.0344], ["C", 0.4486, 0.1424, 0.0342], ["C", 0.3461, 0.45, 0.0358], ["C", 0.6489, 0.5466, 0.0364], ["C", 0.5533, 0.8453, 0.0383], ["C", 0.8496, 0.9543, 0.0367], ["C", 0.7493, 0.2507, 0.0356], ["C", 0.0522, 0.3595, 0.0348], ["C", 0.9463, 0.6554, 0.0381], ["C", 0.249, 0.7508, 0.0404], ["Si", 0.9986, 0.0087, 0.0001], ["Si", 0.3135, 0.065, 0.9939], ["Si", 0.1916, 0.437, 0.9961], ["Si", 0.4997, 0.4912, 0.9987], ["Si", 0.4048, 0.7799, 0.0046], ["Si", 0.6999, 0.8983, 0.0005], ["Si", 0.5994, 0.1961, 0.9982], ["Si", 0.9, 0.3068, 0.9994], ["Si", 0.799, 0.6021, 0.0006], ["Si", 0.0943, 0.7201, 0.0039], ["Zr", 0.1319, 0.8888, 0.8395], ["O", 0.8933, 0.3888, 0.559], ["O", 0.4829, 0.6727, 0.6829], ["O", 0.5506, 0.1972, 0.8696], ["O", 0.1131, 0.1684, 0.5737], ["Zr", 0.764, 0.8958, 0.7931], ["Zr", 0.1008, 0.1856, 0.9121], ["O", 0.7017, 0.8444, 0.6353], ["O", 0.3579, 0.9113, 0.9735], ["O", 0.9524, 0.3877, 0.7519], ["N", 0.5662, 0.2688, 0.6031], ["O", 0.9751, 0.9566, 0.69], ["O", 0.958, 0.6472, 0.4723], ["Zr", 0.1336, 0.0376, 0.7246], ["O", 0.2341, 0.2786, 0.8623], ["N", 0.7307, 0.5059, 0.6311], ["O", 0.5434, 0.9275, 0.7877], ["N", 0.2384, 0.8576, 0.7312], ["Zr", 0.5764, 0.5314, 0.8131], ["O", 0.5435, 0.8484, 0.4723], ["Zr", 0.1199, 0.3639, 0.5632], ["O", 0.7306, 0.5312, 0.7327], ["O", 0.0001, 0.8891, 0.5644], ["O", 0.2485, 0.7385, 0.4731], ["O", 0.3049, 0.9946, 0.8322], ["Zr", 0.8104, 0.3051, 0.6166], ["O", 0.0295, 0.399, 0.6299], ["O", 0.7738, 0.1422, 0.78], ["O", 0.1421, 0.5881, 0.9735], ["O", 0.5038, 0.8165, 0.8846], ["Zr", 0.9003, 0.5914, 0.7832], ["O", 0.4416, 0.6491, 0.7742], ["O", 0.4512, 0.5438, 0.4977], ["O", 0.1087, 0.0323, 0.4769], ["O", 0.1008, 0.591, 0.5572], ["O", 0.2359, 0.4207, 0.5024], ["O", 0.8795, 0.2495, 0.684], ["O", 0.5199, 0.2016, 0.4885], ["Zr", 0.1812, 0.9738, 0.568], ["Zr", 0.1049, 0.3287, 0.8106], ["O", 0.5239, 0.3872, 0.7642], ["Zr", 0.5152, 0.4739, 0.6206], ["O", 0.6352, 0.1715, 0.6944], ["Zr", 0.4569, 0.8473, 0.6127], ["Zr", 0.4097, 0.3185, 0.9057], ["O", 0.7509, 0.751, 0.9744], ["O", 0.7229, 0.6904, 0.8104], ["O", 0.7271, 0.9982, 0.8526], ["Zr", 0.7393, 0.3171, 0.7391], ["O", 0.6857, 0.5521, 0.4718], ["Zr", 0.7622, 0.2054, 0.8458], ["Zr", 0.4502, 0.8312, 0.7317], ["N", 0.9619, 0.1624, 0.9684], ["Zr", 0.3794, 0.6709, 0.9025], ["N", 0.4436, 0.6395, 0.9707], ["Zr", 0.9028, 0.5979, 0.579], ["Zr", 0.8001, 0.9158, 0.5569], ["Zr", 0.3128, 0.6125, 0.5422], ["O", 0.7178, 0.8568, 0.7237], ["Zr", 0.7674, 0.6717, 0.6797], ["O", 0.0467, 0.5222, 0.8225], ["O", 0.2987, 0.1308, 0.9419], ["O", 0.7634, 0.2565, 0.4719], ["O", 0.227, 0.8459, 0.6311], ["O", 0.2266, 0.3823, 0.7553], ["O", 0.2075, 0.7356, 0.8733], ["O", 0.8079, 0.0875, 0.6082], ["O", 0.3152, 0.4374, 0.5863], ["N", 0.5374, 0.3391, 0.9663], ["Zr", 0.7742, 0.0102, 0.673], ["O", 0.7732, 0.719, 0.5492], ["O", 0.2219, 0.3668, 0.9465], ["O", 0.0818, 0.1273, 0.7814], ["O", 0.0634, 0.0026, 0.8884], ["O", 0.0255, 0.3386, 0.474], ["O", 0.3158, 0.0794, 0.512], ["O", 0.9547, 0.2556, 0.8632], ["O", 0.9427, 0.6988, 0.6382], ["Zr", 0.1151, 0.7445, 0.6789], ["N", 0.8274, 0.95, 0.4818], ["O", 0.0477, 0.8601, 0.9752], ["O", 0.6489, 0.0443, 0.9726], ["O", 0.8501, 0.4559, 0.9731], ["O", 0.4357, 0.3797, 0.6766], ["O", 0.4783, 0.6532, 0.5881], ["O", 0.4728, 0.9643, 0.6761], ["O", 0.5833, 0.9609, 0.5634], ["Zr", 0.4451, 0.1733, 0.6597], ["O", 0.95, 0.6727, 0.7221], ["O", 0.9585, 0.8216, 0.8014], ["Zr", 0.0829, 0.363, 0.6949], ["Zr", 0.3762, 0.5024, 0.7291], ["O", 0.7466, 0.3992, 0.8142], ["O", 0.363, 0.0665, 0.6037], ["O", 0.1944, 0.5527, 0.6885], ["Zr", 0.4952, 0.9901, 0.8519], ["Zr", 0.4911, 0.137, 0.5516], ["N", 0.4592, 0.4986, 0.8713], ["O", 0.2181, 0.1911, 0.6855], ["O", 0.329, 0.8257, 0.5527]]}, "structure_after_r2scan": {"lattice_angstrom": [[8.708, 4.354, 0.0], [-4.354, 8.708, 0.0], [0.0, 0.0, 29.149]], "sites_fractional": [["Si", 0.9738, 0.9919, 0.448], ["Si", 0.2673, 0.0836, 0.4583], ["Si", 0.1759, 0.3923, 0.4521], ["Si", 0.533, 0.5195, 0.4511], ["Si", 0.4011, 0.7984, 0.4465], ["Si", 0.6934, 0.8998, 0.4473], ["Si", 0.6205, 0.2131, 0.446], ["Si", 0.8966, 0.2978, 0.4422], ["Si", 0.8176, 0.6042, 0.4435], ["Si", 0.1014, 0.6973, 0.4451], ["C", 0.2479, 0.2447, 0.4179], ["C", 0.3422, 0.9525, 0.4148], ["C", 0.455, 0.6507, 0.4108], ["C", 0.5537, 0.3598, 0.4124], ["C", 0.6468, 0.0531, 0.4109], ["C", 0.752, 0.7531, 0.4096], ["C", 0.8557, 0.4513, 0.4074], ["C", 0.9448, 0.1441, 0.4089], ["C", 0.0455, 0.8478, 0.4107], ["C", 0.153, 0.5443, 0.4116], ["Si", 0.0997, 0.1969, 0.3745], ["Si", 0.1971, 0.9009, 0.3742], ["Si", 0.3037, 0.5972, 0.3741], ["Si", 0.3997, 0.3004, 0.3768], ["Si", 0.4955, 0.0025, 0.3749], ["Si", 0.602, 0.7012, 0.3727], ["Si", 0.7011, 0.4031, 0.3724], ["Si", 0.7965, 0.0984, 0.3722], ["Si", 0.8994, 0.8002, 0.3723], ["Si", 0.004, 0.4996, 0.3719], ["C", 0.15, 0.05, 0.3361], ["C", 0.45, 0.15, 0.3361], ["C", 0.35, 0.45, 0.3361], ["C", 0.65, 0.55, 0.3361], ["C", 0.55, 0.85, 0.3361], ["C", 0.85, 0.95, 0.3361], ["C", 0.75, 0.25, 0.3361], ["C", 0.05, 0.35, 0.3361], ["C", 0.95, 0.65, 0.3361], ["C", 0.25, 0.75, 0.3361], ["Si", 0.0, 0.0, 0.2987], ["Si", 0.3, 0.1, 0.2987], ["Si", 0.2, 0.4, 0.2987], ["Si", 0.5, 0.5, 0.2987], ["Si", 0.4, 0.8, 0.2987], ["Si", 0.7, 0.9, 0.2987], ["Si", 0.6, 0.2, 0.2987], ["Si", 0.9, 0.3, 0.2987], ["Si", 0.8, 0.6, 0.2987], ["Si", 0.1, 0.7, 0.2987], ["C", 0.25, 0.25, 0.2614], ["C", 0.35, 0.95, 0.2614], ["C", 0.45, 0.65, 0.2614], ["C", 0.55, 0.35, 0.2614], ["C", 0.65, 0.05, 0.2614], ["C", 0.75, 0.75, 0.2614], ["C", 0.85, 0.45, 0.2614], ["C", 0.95, 0.15, 0.2614], ["C", 0.05, 0.85, 0.2614], ["C", 0.15, 0.55, 0.2614], ["Si", 0.1, 0.2, 0.2241], ["Si", 0.2, 0.9, 0.2241], ["Si", 0.3, 0.6, 0.2241], ["Si", 0.4, 0.3, 0.2241], ["Si", 0.5, 1.0, 0.2241], ["Si", 0.6, 0.7, 0.2241], ["Si", 0.7, 0.4, 0.2241], ["Si", 0.8, 0.1, 0.2241], ["Si", 0.9, 0.8, 0.2241], ["Si", 1.0, 0.5, 0.2241], ["C", 0.15, 0.05, 0.1867], ["C", 0.45, 0.15, 0.1867], ["C", 0.35, 0.45, 0.1867], ["C", 0.65, 0.55, 0.1867], ["C", 0.55, 0.85, 0.1867], ["C", 0.85, 0.95, 0.1867], ["C", 0.75, 0.25, 0.1867], ["C", 0.05, 0.35, 0.1867], ["C", 0.95, 0.65, 0.1867], ["C", 0.25, 0.75, 0.1867], ["Si", 0.0, 0.0, 0.1494], ["Si", 0.3, 0.1, 0.1494], ["Si", 0.2, 0.4, 0.1494], ["Si", 0.5, 0.5, 0.1494], ["Si", 0.4, 0.8, 0.1494], ["Si", 0.7, 0.9, 0.1494], ["Si", 0.6, 0.2, 0.1494], ["Si", 0.9, 0.3, 0.1494], ["Si", 0.8, 0.6, 0.1494], ["Si", 0.1, 0.7, 0.1494], ["C", 0.25, 0.25, 0.112], ["C", 0.35, 0.95, 0.112], ["C", 0.45, 0.65, 0.112], ["C", 0.55, 0.35, 0.112], ["C", 0.65, 0.05, 0.112], ["C", 0.75, 0.75, 0.112], ["C", 0.85, 0.45, 0.112], ["C", 0.95, 0.15, 0.112], ["C", 0.05, 0.85, 0.112], ["C", 0.15, 0.55, 0.112], ["Si", 0.104, 0.2034, 0.0724], ["Si", 0.2012, 0.9022, 0.0752], ["Si", 0.2993, 0.5977, 0.0754], ["Si", 0.3968, 0.2967, 0.0727], ["Si", 0.5004, 0.9969, 0.0746], ["Si", 0.6017, 0.696, 0.075], ["Si", 0.7, 0.3986, 0.0742], ["Si", 0.7994, 0.1017, 0.0743], ["Si", 0.8983, 0.8031, 0.0751], ["Si", 0.9999, 0.5027, 0.0746], ["C", 0.156, 0.0511, 0.0347], ["C", 0.4488, 0.1419, 0.0349], ["C", 0.3463, 0.449, 0.0361], ["C", 0.6495, 0.5463, 0.0368], ["C", 0.5532, 0.8446, 0.0386], ["C", 0.8493, 0.9532, 0.0371], ["C", 0.7498, 0.25, 0.036], ["C", 0.0527, 0.3581, 0.035], ["C", 0.9467, 0.6545, 0.0385], ["C", 0.2492, 0.7499, 0.0405], ["Si", 0.9986, 0.0071, 0.0006], ["Si", 0.3142, 0.0649, 0.995], ["Si", 0.1922, 0.4348, 0.9962], ["Si", 0.5005, 0.4903, 0.9993], ["Si", 0.4049, 0.7794, 0.0047], ["Si", 0.7, 0.8972, 0.0011], ["Si", 0.5997, 0.1951, 0.9991], ["Si", 0.9005, 0.3055, 0.9999], ["Si", 0.7994, 0.6017, 0.0013], ["Si", 0.0945, 0.7181, 0.0043], ["Zr", 0.1409, 0.8825, 0.839], ["O", 0.9039, 0.386, 0.5599], ["O", 0.4995, 0.6645, 0.6866], ["O", 0.5541, 0.1877, 0.8713], ["O", 0.1244, 0.1665, 0.5769], ["Zr", 0.7739, 0.8875, 0.794], ["Zr", 0.1027, 0.1817, 0.9128], ["O", 0.7016, 0.8435, 0.6365], ["O", 0.3587, 0.9118, 0.9742], ["O", 0.9606, 0.3773, 0.7526], ["N", 0.5791, 0.2642, 0.6037], ["O", 0.9862, 0.9519, 0.6904], ["O", 0.9595, 0.6471, 0.4727], ["Zr", 0.1456, 0.0295, 0.7245], ["O", 0.2389, 0.2706, 0.8628], ["N", 0.7402, 0.5019, 0.6314], ["O", 0.554, 0.9153, 0.788], ["N", 0.2439, 0.8453, 0.7328], ["Zr", 0.5838, 0.5258, 0.8145], ["O", 0.5457, 0.8489, 0.4723], ["Zr", 0.1287, 0.361, 0.5638], ["O", 0.7397, 0.5242, 0.7337], ["O", 0.0082, 0.8888, 0.564], ["O", 0.2502, 0.7386, 0.4738], ["O", 0.3159, 0.9852, 0.83], ["Zr", 0.8197, 0.3001, 0.6168], ["O", 0.0372, 0.3962, 0.631], ["O", 0.7789, 0.1375, 0.7805], ["O", 0.1413, 0.5856, 0.9742], ["O", 0.5116, 0.8059, 0.8843], ["Zr", 0.9088, 0.5832, 0.7843], ["O", 0.4451, 0.6403, 0.7765], ["O", 0.4545, 0.5419, 0.4988], ["O", 0.1109, 0.0342, 0.4768], ["O", 0.1102, 0.5902, 0.5611], ["O", 0.2355, 0.4248, 0.5027], ["O", 0.8866, 0.2425, 0.684], ["O", 0.5191, 0.1998, 0.488], ["Zr", 0.1897, 0.9712, 0.5694], ["Zr", 0.111, 0.3182, 0.8107], ["O", 0.5324, 0.3805, 0.7652], ["Zr", 0.5238, 0.4684, 0.6206], ["O", 0.643, 0.1633, 0.6951], ["Zr", 0.4722, 0.8484, 0.6125], ["Zr", 0.4142, 0.3107, 0.9063], ["O", 0.7509, 0.7497, 0.9753], ["O", 0.7315, 0.6829, 0.8111], ["O", 0.734, 0.9918, 0.8526], ["Zr", 0.7466, 0.3101, 0.7396], ["O", 0.6869, 0.5531, 0.4724], ["Zr", 0.7661, 0.1994, 0.8463], ["Zr", 0.4567, 0.8223, 0.733], ["N", 0.9626, 0.1607, 0.9691], ["Zr", 0.3833, 0.6642, 0.9028], ["N", 0.4446, 0.6385, 0.9712], ["Zr", 0.9092, 0.595, 0.5804], ["Zr", 0.8091, 0.9152, 0.5557], ["Zr", 0.3184, 0.6126, 0.5431], ["O", 0.7329, 0.8535, 0.7241], ["Zr", 0.7729, 0.6663, 0.6813], ["O", 0.051, 0.5099, 0.8241], ["O", 0.3008, 0.1307, 0.9432], ["O", 0.764, 0.2561, 0.4721], ["O", 0.2315, 0.8453, 0.632], ["O", 0.2339, 0.3753, 0.7562], ["O", 0.2113, 0.7296, 0.8738], ["O", 0.8178, 0.0823, 0.6083], ["O", 0.3258, 0.4304, 0.586], ["N", 0.5383, 0.3378, 0.9676], ["Zr", 0.7861, 0.0064, 0.6734], ["O", 0.78, 0.7179, 0.5511], ["O", 0.2227, 0.3655, 0.9465], ["O", 0.091, 0.1146, 0.7818], ["O", 0.0759, 0.9982, 0.8884], ["O", 0.0271, 0.337, 0.4739], ["O", 0.3184, 0.0781, 0.5128], ["O", 0.9591, 0.2475, 0.8632], ["O", 0.945, 0.7, 0.639], ["Zr", 0.1218, 0.7377, 0.6791], ["N", 0.8305, 0.9493, 0.4816], ["O", 0.0476, 0.8583, 0.9761], ["O", 0.6495, 0.0433, 0.9738], ["O", 0.8501, 0.4556, 0.9743], ["O", 0.4476, 0.3753, 0.6768], ["O", 0.4806, 0.6512, 0.5908], ["O", 0.4731, 0.9587, 0.6779], ["O", 0.5929, 0.963, 0.563], ["Zr", 0.4533, 0.1683, 0.6609], ["O", 0.9591, 0.6619, 0.7225], ["O", 0.9669, 0.8116, 0.8023], ["Zr", 0.0915, 0.3588, 0.6956], ["Zr", 0.3855, 0.4946, 0.7304], ["O", 0.7536, 0.3933, 0.815], ["O", 0.3753, 0.0637, 0.6043], ["O", 0.2055, 0.547, 0.689], ["Zr", 0.5032, 0.9801, 0.8521], ["Zr", 0.497, 0.1378, 0.5514], ["N", 0.4657, 0.4921, 0.8727], ["O", 0.2298, 0.1876, 0.6867], ["O", 0.3392, 0.8256, 0.5535]]}, "definitions": "The barrier for holes is the channel's valence edge less the insulator's, and that for electrons is the insulator's conduction edge less the channel's. By our own rule, the glass's valence edge passes over one filled level for every 20 anions, which in oxides usually puts it 0.2 to 0.7 eV under the highest, and with nitrogen can put it further. Its conduction edge passes over up to as many empty levels that are spread over fewer than ten atoms.", "run_times": ["r²SCAN and HSE06 on the channel's crystal in our DFT code (8 atoms): 9 s on 16 vCPUs (AMD EPYC).", "melt, quench and vibrations of the glass with PET-MAD, 6 runs (99 atoms): 1,173 to 2,043 s each on 4 vCPUs (AMD EPYC, Intel Xeon).", "r²SCAN relaxation of the glass in our DFT code, 6 runs (99 atoms): 108 to 392 s each on 16 vCPUs (AMD EPYC).", "levels of the glass in our DFT code, once with HSE06 and twice with dielectric-dependent PBE0, 6 runs (99 atoms): 217 to 528 s each on 16 vCPUs (AMD EPYC, Intel Xeon).", "melt and quench of the insulator on the channel with PET-MAD, 10 runs (230 atoms): 842 to 1,362 s each on 16 vCPUs (AMD EPYC).", "r²SCAN relaxation of the stack in our DFT code, 10 runs (230 atoms): 89 to 198 s each on 16 vCPUs (AMD EPYC, Intel Xeon)."]}